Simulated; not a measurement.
{"formula": "Ag6Au5Zn", "space_group": "C2/m", "property": "electric field gradients and quadrupole couplings", "method": {"name": "r²SCAN", "program": "dft", "known_error": "These runs use's own PAW data, which differ from the ground state's."}, "notes": ["The gradients are for atoms at rest. Vzz is the tensor's principal value of largest size. A coupling is the size of eQVzz/h, for the isotope's tabulated quadrupole moment Q (Stone, IAEA, INDC(NDS)-0833, 2021). A site's number counts its element's sites in the structure's order.", "Spin–orbit coupling is left out, which can move the gradients at and beside Au. In our tests it moved some heavy elements' by next to nothing, and Bi's in Bi₂Se₃ by over half."], "caution": "Some of these results are doubtful; see the notes after them.", "values": {"sites": {"Ag1": {"Vzz_1e21_V_per_m2": -2.94, "asymmetry": 0.36}, "Ag2": {"Vzz_1e21_V_per_m2": -3.17, "asymmetry": 0.51}, "Au1": {"Vzz_1e21_V_per_m2": 7.36, "asymmetry": 0.25, "Vzz_axis": "along a", "isotope": "197Au", "quadrupole_coupling_size_MHz": 97.3, "highest_NQR_line_MHz": 49.1}, "Au2": {"Vzz_1e21_V_per_m2": -6.5, "asymmetry": 0.76, "Vzz_axis": "along b (towards a neighbouring Au)", "isotope": "197Au", "quadrupole_coupling_size_MHz": 86.0, "highest_NQR_line_MHz": 46.9}, "Au3": {"Vzz_1e21_V_per_m2": -6.55, "asymmetry": 0.12, "Vzz_axis": "along c", "isotope": "197Au", "quadrupole_coupling_size_MHz": 86.7, "highest_NQR_line_MHz": 43.4}, "Zn": {"Vzz_1e21_V_per_m2": 1.9, "asymmetry": 0.35, "isotope": "67Zn", "quadrupole_coupling_size_MHz": 5.6, "highest_NQR_line_MHz": 1.64}}}, "structure": {"cell": {"a": 9.602, "b": 8.606, "c": 5.029, "beta": 99.32}, "sites": [["Ag", "4i", 0.2497, 0, 0.7433], ["Ag", "8j", 0.2488, 0.335, 0.7501], ["Au", "2a", 0, 0, 0], ["Au", "4g", 0, 0.3377, 0], ["Au", "4h", 0, 0.1741, 0.5], ["Zn", "2d", 0, 0.5, 0.5]], "relaxed_in": "r²SCAN", "starting_structure": "a calculated one from the Alexandria database"}, "ground_state": {"method": "r²SCAN", "program": "dft", "energy_above_hull_meV_per_atom": 29, "magnetic_order": "none"}, "notes_on_the_results": {"notes": ["At Au1, a coarser mesh of k-points changes the gradient by 9%.", "At Au2, a coarser mesh of k-points changes the gradient by 6%.", "At Au3, a coarser mesh of k-points changes the gradient by 8%.", "By Löwdin's projections in the DFT code, Au1's d orbitals hold 9.79 electrons, and dxy + dx²−y² − (dxz + dyz)/2 − dz² is −0.01, with z along the axis of Vzz; Au2's d orbitals hold 9.79 electrons, and dxy + dx²−y² − (dxz + dyz)/2 − dz² is +0.01, with z along the axis of Vzz; Au3's d orbitals hold 9.79 electrons, and dxy + dx²−y² − (dxz + dyz)/2 − dz² is 0.00, with z along the axis of Vzz. These counts move charge from anions to cations, so they compare only between sites with like neighbours, and to about 0.03 electron. A positive imbalance makes Vzz more positive, but uneven p orbitals, which aren't counted, often outweigh it.", "The gradient at Au1, Au2 and Au3 is less sure than the known error says. Those of linear gold(I) were 11 to 38% too small, and those of square-planar gold(III) up to 1.9 mm/s off, most of all where the measured one is near zero.", "At Ag1, Ag2 and Zn, a coarser mesh of k-points may change the gradient by up to a quarter, or by 0.04 × 10²¹ V/m² where it is small.", "The remaining notes are on the crystal's structure and ground state.", "Another structure of this formula, one from Alexandria in space group Immm, lies 8 meV per atom below the crystal."]}, "run_times": {"this_property": ["r²SCAN single point with electric field gradients (12 atoms, 1,008 k-points): 53 s on 16 vCPUs (Intel Xeon).", "r²SCAN single point with electric field gradients on a coarser k-mesh as a check (12 atoms, 500 k-points): 2.6 min on 4 vCPUs (Intel Xeon).", "r²SCAN single point (12 atoms, 500 k-points): 73 s on 16 vCPUs (Intel Xeon).", "Together these used 44 vCPU-minutes."]}}